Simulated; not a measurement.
{"material": "amorphous SiO₂/largely crystalline HfO₂ with an oxide layer of 75% Ge and 25% Ba", "family": "dipole layers between amorphous silica and largely crystalline hafnia", "design": {"dopant": "Ba", "codopant": "Ge", "share": 75}, "added_cations_1e14_per_cm2": {"Ba": 1.81, "Ge": 5.44}, "method": "Learned potentials made this structure. NEP89 quenched the two films, and PET-MAD relaxed them, and then, with every mass set to 25 u, melted the middle of the stack at 5000 K, held it at 3200 K for 4.5 ps, cooled it to 1400 K in 9 ps and then to 100 K, and relaxed it. r²SCAN at 500 eV (PAW, Γ point, dipole correction) then relaxed it for up to 12 steps, towards 0.12 eV/Å. Atoms tagged 0 stayed where the potentials put them, and those tagged 2 moved as one body. The undoped stacks' and crystalline oxides' values were calculated beforehand in the DFT code, with the same PAW files. A threshold shift is the vacuum step of a blank, which is the same stack with a layer of HfO₂, less this stack's.", "check_against_measurements": "This method missed its check: for six elements, differences between mean shifts were 0.32 V off, where 0.25 was allowed and predicting no change gives 0.44. That supports a large change's direction, and not its size. The other quantities are unchecked. No measured shift was compared for Ba. No measured shift was compared for Ge.", "limits": "There is no silicon channel, gate metal or fixed charge, and the layer was put at the interface by hand. The potentials have no explicit long-range electrostatics. PET-MAD's energies favour large dipoles more than r²SCAN's do, so it probably exaggerates differences between layers. The slab's free faces can set its gap. The melt's height is fixed by an assumed volume for each oxide, which the added thickness mostly repeats.", "note": "This is one small glass. Its step scatters from glass to glass by 0.6 to 1.2 V, depending on the layer, so only the mean of many is a prediction. A state's shares are as the DFT code divides it among the atoms, and another division would give other shares.", "zero_of_the_shifts": "The blank only adds HfO₂ to HfO₂, which should shift nothing, yet its vacuum step lies 0.26 ± 0.05 V from that of the stack with no layer, for an unknown cause. So the zero of these shifts is unsure by about that much, and those from the blank were mostly more negative than the measured ones.", "threshold_shift_of_all_cells_V": {"mean": -0.513, "standard_error": 0.077, "cells": 126, "mean_from_the_stack_with_no_layer": -0.243}, "r2SCAN": {"vacuum_step_hafnia_less_silica_eV": -1.642, "slab_gap_eV": 3.691, "highest_filled_state_shares": {"Si": 0.04, "O": 0.95, "Hf": 0.0, "Ba": 0.01, "Ge": 0.0}, "lowest_empty_state_shares": {"Si": 0.04, "O": 0.61, "Hf": 0.08, "Ba": 0.02, "Ge": 0.26}, "threshold_shift_V": -0.153, "largest_force_left_eV_per_angstrom": 0.165, "dopants": {"Ba": {"effective_coordination_number": 7.94, "oxygen_bond_angstrom": 2.831, "share_of_its_oxygens_on_Si": 0.33, "share_of_its_oxygens_on_Hf": 0.5}, "Ge": {"effective_coordination_number": 4.01, "oxygen_bond_angstrom": 1.761, "share_of_its_oxygens_on_Si": 0.26, "share_of_its_oxygens_on_Hf": 0.47}}, "Si_O_Si_bridges": 46, "oxygens_on_one_Si": 5, "O_O_bonds": 0}, "structure_from_the_learned_potentials": {"cell_angstrom": [10.5, 10.5, 29.0], "elements": "Si O O Si O O Si O O O O O O O O O O O Si Si O Si O O O O Si Si O O Si O O Si Si O Si O Si Si O O O O Si Si O O O O O O O Si Si O O O Si Si Si O O Si O O O Si O O O Si O O O O Hf O O O O Hf O O O O Hf O O O O O O Hf O Hf O O Hf O O O O Hf Hf Hf Hf Hf O Hf Hf Hf Hf O Hf Hf Hf O Hf O O O O Hf O Hf O O O O O O O O O O Hf O O Hf O Hf O O O Ba O O O O O O Ge Ge O Ba O Ge O O Ge O Ge Ge O O", "tags": "0010011010001101100100001001101110110010011110000110110111001001011101011112112111121122221212222122122211212111212211221112211122121222112221121111111111111111111111", "positions_angstrom": [[9.808, 4.388, 6.081], [6.827, 3.411, 7.874], [10.336, 6.398, 12.482], [0.954, 9.727, 6.528], [6.502, 7.398, 5.532], [4.902, 6.826, 9.944], [3.017, 4.53, 9.272], [2.878, 5.903, 8.436], [8.662, 7.648, 9.832], [0.759, 0.532, 5.542], [5.803, 4.938, 6.084], [9.678, 7.114, 7.536], [8.077, 6.34, 11.687], [4.235, 0.702, 11.543], [9.866, 4.404, 7.695], [2.902, 8.283, 9.249], [9.586, 1.462, 12.057], [4.779, 7.23, 7.369], [6.358, 0.833, 6.516], [8.675, 0.273, 11.307], [8.28, 4.0, 5.686], [10.03, 7.358, 5.973], [0.396, 3.266, 5.588], [7.738, 0.859, 7.415], [6.449, 4.572, 10.316], [0.888, 8.255, 5.847], [6.811, 3.658, 6.278], [9.682, 6.769, 10.934], [2.054, 9.815, 11.162], [4.859, 0.7, 7.232], [10.492, 4.207, 9.166], [2.982, 7.368, 11.691], [5.387, 6.075, 12.259], [3.263, 0.778, 7.666], [5.861, 3.501, 9.208], [3.384, 4.887, 10.837], [3.914, 7.117, 8.712], [10.159, 9.804, 7.55], [5.753, 1.295, 11.453], [6.037, 6.415, 6.727], [4.265, 3.652, 8.693], [0.27, 3.741, 12.524], [5.894, 2.13, 10.079], [1.587, 3.848, 9.093], [4.114, 6.29, 11.282], [0.844, 1.93, 6.393], [7.196, 6.24, 7.886], [6.655, 10.052, 5.535], [10.175, 5.834, 5.406], [1.694, 1.847, 11.326], [10.104, 5.479, 10.025], [2.39, 1.992, 6.956], [0.511, 7.815, 10.594], [2.76, 0.715, 10.814], [7.415, 8.677, 5.929], [9.082, 9.723, 12.601], [10.003, 2.942, 10.078], [3.104, 0.937, 9.256], [9.21, 0.554, 8.062], [8.287, 7.394, 8.304], [0.212, 2.541, 11.485], [6.299, 2.237, 5.671], [8.869, 8.301, 5.285], [2.036, 8.267, 10.665], [10.222, 1.77, 7.592], [7.131, 4.46, 13.025], [7.051, 0.302, 11.419], [6.802, 5.402, 11.686], [7.6, 8.695, 7.572], [9.062, 0.296, 9.716], [2.43, 9.941, 7.196], [0.328, 5.137, 13.405], [4.503, 2.739, 17.872], [5.884, 2.001, 12.913], [6.2, 5.357, 19.969], [6.202, 8.895, 23.704], [6.117, 4.226, 18.124], [2.462, 9.787, 16.253], [2.703, 8.898, 23.706], [9.627, 2.617, 19.782], [8.145, 8.009, 17.896], [9.663, 9.196, 18.524], [8.046, 5.154, 18.168], [4.448, 6.492, 21.701], [9.751, 5.302, 20.052], [2.744, 7.85, 19.869], [4.446, 2.494, 23.278], [9.7, 6.456, 23.663], [0.95, 9.217, 21.892], [2.7, 3.643, 23.715], [0.913, 5.338, 18.108], [6.197, 1.201, 23.648], [8.119, 2.622, 17.537], [2.7, 10.332, 22.172], [0.942, 1.246, 21.693], [6.202, 10.332, 22.176], [4.446, 1.242, 21.692], [6.32, 2.666, 19.573], [9.701, 10.336, 22.178], [9.702, 8.9, 23.71], [9.657, 7.799, 19.957], [4.451, 9.215, 21.887], [7.95, 1.245, 21.696], [4.452, 7.748, 23.282], [0.938, 1.469, 19.533], [7.929, 1.435, 19.585], [0.947, 2.494, 23.283], [2.636, 4.018, 18.278], [6.195, 3.643, 23.705], [0.966, 6.702, 19.618], [7.905, 6.694, 19.526], [9.792, 4.083, 18.402], [7.953, 7.748, 23.283], [9.876, 9.402, 15.386], [6.198, 5.083, 22.182], [2.699, 5.084, 22.188], [4.42, 6.681, 19.619], [8.093, 0.017, 18.14], [0.951, 7.75, 23.287], [9.698, 1.204, 23.653], [2.744, 2.535, 19.733], [2.486, 0.029, 19.857], [4.354, 5.222, 18.234], [9.7, 5.086, 22.189], [7.953, 6.494, 21.7], [2.739, 9.184, 18.297], [9.788, 0.071, 20.055], [6.251, 0.14, 20.0], [7.951, 3.968, 21.895], [7.954, 9.217, 21.89], [2.626, 5.309, 20.047], [2.7, 6.455, 23.659], [4.466, 10.377, 18.157], [2.696, 1.201, 23.643], [0.949, 3.97, 21.9], [6.203, 6.452, 23.653], [6.382, 9.406, 17.886], [0.48, 0.233, 17.71], [4.445, 3.965, 21.89], [7.948, 2.497, 23.282], [9.697, 3.645, 23.715], [4.559, 1.454, 19.498], [0.918, 2.823, 18.005], [0.946, 6.497, 21.705], [9.975, 5.103, 14.752], [8.301, 6.817, 14.816], [3.815, 6.572, 15.166], [0.758, 0.808, 14.532], [6.128, 5.619, 16.474], [6.328, 0.522, 16.424], [6.008, 8.37, 16.15], [6.12, 7.864, 19.388], [3.146, 4.977, 14.854], [5.006, 6.954, 16.378], [2.731, 3.994, 16.212], [3.989, 1.431, 15.63], [0.911, 8.194, 18.102], [0.83, 10.279, 16.002], [4.302, 3.886, 14.02], [6.468, 3.045, 15.475], [5.982, 3.47, 13.839], [8.518, 1.335, 14.723], [9.633, 0.181, 14.013], [7.522, 1.728, 16.108], [1.938, 5.321, 13.687], [4.047, 7.682, 17.733]]}, "structure_after_r2SCAN": {"cell_angstrom": [10.5, 10.5, 29.0], "elements": "Si O O Si O O Si O O O O O O O O O O O Si Si O Si O O O O Si Si O O Si O O Si Si O Si O Si Si O O O O Si Si O O O O O O O Si Si O O O Si Si Si O O Si O O O Si O O O Si O O O O Hf O O O O Hf O O O O Hf O O O O O O Hf O Hf O O Hf O O O O Hf Hf Hf Hf Hf O Hf Hf Hf Hf O Hf Hf Hf O Hf O O O O Hf O Hf O O O O O O O O O O Hf O O Hf O Hf O O O Ba O O O O O O Ge Ge O Ba O Ge O O Ge O Ge Ge O O", "tags": "0010011010001101100100001001101110110010011110000110110111001001011101011112112111121122221212222122122211212111212211221112211122121222112221121111111111111111111111", "positions_angstrom": [[9.808, 4.388, 6.081], [6.827, 3.411, 7.874], [10.15, 6.14, 12.528], [0.954, 9.727, 6.528], [6.502, 7.398, 5.532], [4.913, 6.856, 9.942], [3.008, 4.527, 9.269], [2.878, 5.903, 8.436], [8.723, 7.656, 9.815], [0.759, 0.532, 5.542], [5.803, 4.938, 6.084], [9.678, 7.114, 7.536], [7.994, 6.376, 11.593], [4.166, 0.747, 11.59], [9.866, 4.404, 7.695], [2.863, 8.246, 9.266], [9.544, 1.063, 11.857], [4.779, 7.23, 7.369], [6.358, 0.833, 6.516], [8.508, -0.052, 11.113], [8.28, 4.0, 5.686], [10.03, 7.358, 5.973], [0.396, 3.266, 5.588], [7.738, 0.859, 7.415], [6.421, 4.548, 10.26], [0.888, 8.255, 5.847], [6.811, 3.658, 6.278], [9.632, 6.678, 10.952], [2.021, 9.774, 11.154], [4.859, 0.7, 7.232], [10.458, 4.136, 9.166], [3.036, 7.384, 11.725], [5.413, 6.039, 12.243], [3.263, 0.778, 7.666], [5.845, 3.465, 9.183], [3.409, 4.912, 10.812], [3.914, 7.117, 8.712], [10.159, 9.804, 7.55], [5.736, 1.217, 11.378], [6.037, 6.415, 6.727], [4.265, 3.652, 8.693], [-0.197, 3.416, 12.497], [5.872, 2.079, 10.027], [1.569, 3.843, 9.14], [4.142, 6.298, 11.278], [0.844, 1.93, 6.393], [7.196, 6.24, 7.886], [6.655, 10.052, 5.535], [10.175, 5.834, 5.406], [1.602, 1.788, 11.294], [10.01, 5.372, 10.051], [2.39, 1.992, 6.956], [0.536, 7.66, 10.745], [2.707, 0.686, 10.802], [7.415, 8.677, 5.929], [8.948, 9.31, 12.247], [9.937, 2.805, 9.977], [3.108, 0.912, 9.263], [9.21, 0.554, 8.062], [8.287, 7.394, 8.304], [0.049, 2.313, 11.393], [6.299, 2.237, 5.671], [8.869, 8.301, 5.285], [2.031, 8.21, 10.698], [10.222, 1.77, 7.592], [7.214, 4.368, 12.871], [6.893, 0.067, 11.229], [6.791, 5.36, 11.615], [7.6, 8.695, 7.572], [8.963, 0.145, 9.602], [2.43, 9.941, 7.196], [0.16, 4.788, 13.321], [4.426, 2.264, 17.101], [6.098, 1.877, 12.805], [6.195, 4.872, 19.155], [6.209, 8.4, 22.876], [6.065, 3.74, 17.245], [2.6, 9.202, 15.451], [2.711, 8.403, 22.878], [9.689, 2.19, 19.013], [8.141, 7.529, 17.086], [9.687, 8.712, 17.686], [7.982, 4.682, 17.277], [4.456, 5.997, 20.873], [9.712, 4.843, 19.178], [2.737, 7.365, 19.079], [4.454, 2.0, 22.45], [9.708, 5.961, 22.835], [0.958, 8.722, 21.064], [2.708, 3.148, 22.887], [0.97, 4.861, 17.324], [6.205, 0.707, 22.82], [8.39, 2.047, 16.874], [2.708, 9.837, 21.344], [0.95, 0.752, 20.865], [6.21, 9.838, 21.348], [4.454, 0.747, 20.864], [6.36, 2.174, 18.641], [9.709, 9.841, 21.35], [9.709, 8.405, 22.882], [9.658, 7.34, 19.121], [4.459, 8.72, 21.059], [7.958, 0.751, 20.868], [4.46, 7.254, 22.454], [0.952, 1.023, 18.756], [8.017, 0.983, 18.773], [0.955, 1.999, 22.455], [2.649, 3.518, 17.531], [6.203, 3.148, 22.877], [0.967, 6.221, 18.794], [7.915, 6.175, 18.703], [9.817, 3.626, 17.484], [7.961, 7.254, 22.455], [9.901, 9.02, 14.912], [6.206, 4.588, 21.354], [2.706, 4.589, 21.36], [4.436, 6.198, 18.809], [8.109, -0.455, 17.288], [0.958, 7.256, 22.46], [9.706, 0.709, 22.825], [2.748, 2.054, 18.986], [2.535, -0.445, 19.133], [4.358, 4.777, 17.379], [9.708, 4.591, 21.361], [7.961, 6.0, 20.872], [2.724, 8.733, 17.569], [9.78, -0.403, 19.216], [6.288, -0.337, 19.161], [7.959, 3.474, 21.067], [7.962, 8.722, 21.062], [2.668, 4.832, 19.242], [2.708, 5.96, 22.831], [4.442, 9.905, 17.394], [2.704, 0.706, 22.815], [0.957, 3.475, 21.072], [6.211, 5.958, 22.825], [6.353, 8.946, 17.162], [0.755, -0.302, 17.04], [4.453, 3.471, 21.062], [7.956, 2.002, 22.454], [9.705, 3.15, 22.887], [4.566, 0.973, 18.696], [0.938, 2.341, 17.21], [0.954, 6.002, 20.877], [10.02, 4.739, 14.785], [8.285, 6.582, 14.516], [3.543, 6.232, 14.54], [0.831, 0.348, 13.932], [5.961, 5.154, 15.459], [6.254, 0.106, 15.73], [5.984, 7.95, 15.37], [6.148, 7.383, 18.62], [3.057, 4.571, 14.259], [4.917, 6.578, 15.546], [2.685, 3.44, 15.486], [3.98, 0.954, 14.768], [0.919, 7.679, 17.276], [0.988, 9.74, 15.315], [4.335, 3.634, 13.442], [6.531, 2.733, 15.258], [6.039, 3.418, 13.701], [8.56, 0.983, 14.221], [9.656, -0.17, 13.537], [7.544, 1.22, 15.583], [1.783, 4.816, 13.155], [4.102, 7.267, 16.996]]}, "run_times": ["melt and quench of 2 cells with the learned potential PET-MAD, 64 runs (166 atoms): 2,185 to 6,612 s each on 4 vCPUs (AMD EPYC, Intel Xeon).", "r²SCAN relaxation, 128 runs (166 atoms): 106 to 1,053 s each on 16 vCPUs (AMD EPYC, Intel Xeon).", "HSE06 single point, 4 runs (166 atoms): 388 to 528 s each on 16 vCPUs (AMD EPYC)."]}